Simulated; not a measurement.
{"formula": "WTe2", "space_group": "Pmn2_1", "property": "the optical frequencies, with the atoms that move in each", "method": {"name": "lattice dynamics at Γ, starting from the crystal as relaxed in PBE+D3", "program": "our DFT code", "run_in": "PBE+D3", "as_run": ["Our DFT code calculated the vibrations at Γ by perturbation theory in PBE+D3, for the relaxed crystal."], "in_general": "The harmonic frequencies at the zone centre of the primitive cell are calculated in the ground state's own method and magnetic order, for a metal or an insulator. They leave out the longitudinal shift, anharmonicity and the rest of the zone, so they can't show that a crystal is stable. Against 15 or more crystals' measurements, r²SCAN's and HSE06's highest frequency was typically 2 or 3% off, more if soft. Our DFT code gives the force constants, or VASP the forces on displaced atoms, from which our own scripts take them. The scripts impose the crystal's symmetry and the acoustic sum rule, and find the modes."}, "notes": ["Our DFT code calculated the vibrations at Γ by perturbation theory in PBE+D3, for the relaxed crystal."], "caution": "Some of these results are doubtful; see the notes after them.", "structure": {"cell": {"a": 3.484, "b": 6.268, "c": 13.612}, "sites": [["W", "2a", 0, 0.0398, 0], ["W", "2a", 0, 0.6047, 0.484], ["Te", "2a", 0, 0.2094, 0.3858], ["Te", "2a", 0, 0.2971, 0.8381], ["Te", "2a", 0, 0.6442, 0.0979], ["Te", "2a", 0, 0.8587, 0.6459]], "relaxed_in": "PBE+D3", "starting_structure": "a calculated one from the Materials Project"}, "values": {"lowest_optical_vibration_at_Γ_in_cm⁻¹": 12, "highest_vibration_at_Γ_without_the_longitudinal_shift_in_cm⁻¹": 234}, "notes_on_the_results": {"notes": ["Optical vibrations at Γ in cm⁻¹, each with the element that has the largest share of its kinetic energy: 12 (57% Te), 31 (57% Te), 33 (52% Te), 78 (82% Te), 88 (65% Te), 90 (84% Te), 91 (64% Te), 113 (98% Te), 114 (100% Te), 115 (79% Te), 116 (95% Te), 119 (93% Te), 120 (79% Te), 125 (95% Te), 130 (81% Te), 131 (91% Te), 134 (90% Te), 136 (89% Te), 137 (83% Te), 154 (52% W), 155 (52% W), 158 (89% Te), 162 (62% W), 164 (65% W), 165 (87% Te), 176 (61% Te), 177 (63% Te), 208 (74% W), 208 (78% W), 212 (66% W), 214 (61% W), 232 (50% W), 234 (52% Te).", "The lowest frequency is too near zero to tell whether the crystal would distort, since for such a vibration a real one under 20 cm⁻¹ can't be told from an imaginary one.", "Each element's frequency in cm⁻¹, if one of its atoms moved in every primitive cell, all in step, with the other atoms held, as a root mean square over sites and directions: W 157 and Te 133. That leaves out the forces between an atom and its own copies, the nearest 3.5 Å away, so an atom that moved alone could be far faster. The root mean square of all the frequencies at Γ, with the three acoustic ones as zero, is 141 cm⁻¹."], "on_the_method": {"caveats": ["The lowest frequency is too near zero to tell whether the crystal would distort, since for such a vibration a real one under 20 cm⁻¹ can't be told from an imaginary one."]}}, "run_times": {"this_calculation": ["Our DFT code, PBE+D3 DFPT Γ-point phonons with their ground state (12 atoms, 324 k-points): 8.9 min on 16 vCPUs (AMD EPYC)."]}}